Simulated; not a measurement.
{"formula": "TlCaBiO4", "space_group": "Imma", "property": "relaxed structure and formation energy", "method": {"name": "r²SCAN", "program": "dft", "known_error": "On oxides and halides in our tests, it missed measured formation enthalpies by 0.07 eV per atom and volumes by 1% on average. Its competing phases and elements may have used any of our builds. Put on one zero, their energies agreed within 0.13 meV per atom in nine of ten, but about one magnetic run in fifty ended in another state."}, "notes": ["A learned potential took the relaxation's first steps, and DFT finished it. No distortion of lower symmetry was looked for, except any that an order of spins or orbitals brings, so the crystal may be unstable against one.", "The values with spin–orbit coupling rest on a further run, with no atom moved. All the others leave it out. In our tests on four compounds of Pb, formation energies lay 0.12 eV per atom below measured enthalpies on average without the coupling, and 0.03 below with it.", "The hull is built from a list of measured and predicted phases of these elements, in the same method. Most of those were relaxed by a learned potential and then loosely by DFT, which in a few left the potential's cell as it was.", "Without spin–orbit coupling, which lowers free atoms of Tl, Pb, Bi and Po, the cohesive energy is too high.", "A label such as O1 counts that element's sites, in the structure's order.", "The formation energy is relative to hcp Tl, fcc Ca, rhombohedral Bi and O₂ molecules.", "Our list of phases has no other structure of this formula, so none was compared.", "The gap in r²SCAN is typically 20 to 30% too narrow, by our tests."], "values": {"formation_energy_eV_per_atom": -1.581, "energy_above_hull_meV_per_atom": 103, "cohesive_energy_eV_per_atom": 4.13, "band_gap_eV": 1.4, "gap_is_direct": false, "least_direct_gap_eV": 1.93, "density_g_per_cm3": 7.4, "volume_Å3_per_atom": 16.58, "magnetic_order": "none", "formation_energy_with_spin_orbit_eV_per_atom": -1.496, "band_gap_with_spin_orbit_eV": 1.39, "least_direct_gap_with_spin_orbit_eV": 1.92, "dimensions_of_bonding": 3, "is_polar": false, "nearest_neighbours_Å": {"Ca–O": 2.25, "Tl–O": 2.3, "Bi–O": 2.38}, "neighbours": {"Tl": "6 O (2 at 2.30 and 4 at 2.32 Å) [TlO₆ octahedron, angles 85 to 95°]", "Ca": "4 O (2 at 2.25 and 2 at 2.31 Å) [CaO₄ tetrahedron]", "Bi": "6 O at 2.38 Å [BiO₆ octahedron, angles 83 to 97°]", "O1": "1 Ca at 2.31 Å, 2 Tl at 2.32 Å and 1 Bi at 2.38 Å", "O2": "1 Ca at 2.25 Å, 1 Tl at 2.30 Å and 2 Bi at 2.38 Å"}, "shortest_distances_of_other_pairs_Å": {"Tl–Tl": 3.43, "Tl–Bi": 3.45, "Bi–Bi": 3.46}, "lowest_mixture_of_other_formulas": [{"formula": "CaBi2O4", "space_group": "C2/c", "share_of_atoms": 0.5, "formation_energy_eV_per_atom": -1.875, "structure_is_from": "the Materials Project"}, {"formula": "Tl2CaO4", "space_group": "Cmcm", "share_of_atoms": 0.5, "formation_energy_eV_per_atom": -1.493, "structure_is_from": "the Materials Project"}], "energy_above_that_mixture_meV_per_atom": 103}, "structure": {"cell": {"a": 6.852, "b": 6.924, "c": 9.787}, "sites": [["Tl", "4c", 0.25, 0.25, 0.25], ["Ca", "4e", 0, 0.25, 0.6221], ["Bi", "4a", 0, 0, 0], ["O", "8h", 0, 0.0236, 0.2427], ["O", "8i", 0.2367, 0.25, 0.0155]], "relaxed_in": "r²SCAN", "before_relaxation": {"source": "a calculated one from the Alexandria database", "space_group": "Imma", "cell": {"a": 6.934, "b": 6.979, "c": 9.887}, "sites": [["Tl", "4c", 0.25, 0.25, 0.25], ["Ca", "4e", 0, 0.25, 0.6219], ["Bi", "4a", 0, 0, 0], ["O", "8h", 0, 0.022, 0.2423], ["O", "8i", 0.2364, 0.25, 0.014]]}}, "notes_on_the_results": {"notes": ["Through its 6 O, Tl shares edges with 2 Tl and 4 Bi, and corners with 6 Ca. Through its 4 O, Ca shares corners with 6 Tl and 6 Bi. Through its 6 O, Bi shares edges with 4 Tl and 2 Bi, and corners with 6 Ca.", "No moments survive from a start with parallel spins.", "The band gap is indirect, from the zone-boundary point k = (0, 0, 1) to Γ. The least direct gap lies at Γ. Here k is in the reciprocal axes of the conventional cell."]}, "run_times": {"relaxation_and_ground_state": ["The learned potential PET-MAD, first guess at the structure, which DFT may not use (14 atoms): 13 s on 4 vCPUs (Intel Xeon).", "r²SCAN single point, 3 runs (14 atoms): from 11 s (3×3×3 k-mesh) to 28 s (192 k-points) on 4 vCPUs (Intel Xeon), summing to 62 s.", "r²SCAN relaxation (14 atoms, 48 k-points, 6 steps): 23 s on 4 vCPUs (Intel Xeon).", "r²SCAN single point with band energies, 2 runs (14 atoms, 48 k-points): 15 s (bands at 8 k-points) and 30 s (bands at 51 k-points) on 4 vCPUs (Intel Xeon).", "r²SCAN+SOC single point with band energies (14 atoms, 3×3×3 k-mesh, bands at 10 k-points): 10 s on 16 vCPUs (Intel Xeon).", "Together these used 12 vCPU-minutes."]}}